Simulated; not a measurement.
{"material": "Au(001) on KBr(110) (rock salt structure)", "family": "metal films on oxides and halides", "design": {"metal": "Au(001)", "substrate": "KBr(110)"}, "interface": "Au(001) on KBr(110) (rock salt structure)", "metal_structure": "fcc", "model": "A clean film on a clean face, at 0 K. It is strained to a common cell with at least six of its atoms to a layer, and never to a smaller one or a multiple of that, even where the two lattices match, so it usually meets the face at many different sites. The work of adhesion is the work to part them, or twice the metal's surface energy if that is less. The contact angle follows from it by the Young–Dupré equation.", "method": "r²SCAN+rVV10 with PAW at 450 eV, in the DFT code. The learned potential PET-MAD searched for the face's reconstruction and the film's placing, and DFT relaxed the lowest that it found, with the ceramic's lower half held and the film's outer layers rigid. There is no dipole correction. Each material's crystal and surface energy, and an insulator's band edges, were calculated once beforehand, and aren't among this design's timed runs.", "check_against_measurements": {"summary": "The work of adhesion was compared with published wetting, mostly read at second hand (Harding 1970, Ogino 1973, Li 1992, Gladkikh 2015, and others). Nearly all is of liquid drops, whose works were divided by 0.78, the median ratio of the liquids' measured tensions to the calculated surface energies. On 46 pairs, changes were 0.73 J/m² off, against 0.84 for predicting none, but changes of substrate alone were no better than predicting none, and Fe, Co and Ni on silica came out about 1 J/m² too low. So the least change is supported only for a change of metal. A single contact angle, fitted to all pairs, does better, at 0.60. Pairs that reacted in the laboratory were left out, though some are allowed here, such as Ti on MgO. The angle was not scored, and the height and the barrier are unchecked. Three pairs that were found later, on Y₂O₃ and BaTiO₃, were missed by 0.4 to 0.6 J/m², and leave those figures nearly as they are. Only 16 of the listed crystals were compared, so the rest are unchecked, as are films of Sb, Bi and compounds.", "properties": {"work of adhesion": {"bar": "missed, with an error in a change of 0.73 J/m² where at most 0.45 was allowed, and 73% of signs right where 80% were needed", "least_change_taken_as_resolved": "0.8 J/m²"}}, "failed": {"a work of adhesion's change between two substrates": "an error in a change of 0.68 J/m², against a bar of 0.45 and 0.60 for predicting no change"}}, "work_of_adhesion_J_per_m2": 0.47, "work_to_part_J_per_m2": 0.47, "work_to_part_before_sides_relax_J_per_m2": 0.49, "work_to_part_by_PET_MAD_J_per_m2": 0.22, "given_back_as_sides_relax_J_per_m2": {"film": 0.01, "ceramic": 0.01}, "contact_angle_degrees": 131, "metal_surface_energy_J_per_m2": 1.39, "ceramic_surface_energy_mean_of_both_faces_J_per_m2": 0.32, "first_layer_above_highest_ceramic_atom_angstrom": 2.86, "first_layer_to_nearest_ceramic_atom": {"Au–Br": {"least_angstrom": 2.78, "mean_angstrom": 3.66, "film_atoms": 15, "film_atoms_near_the_least": 3, "near_means_within_angstrom": 0.35}, "Au–K": {"least_angstrom": 3.26, "mean_angstrom": 3.76, "film_atoms": 15, "film_atoms_near_the_least": 7, "near_means_within_angstrom": 0.35}}, "in_the_top_angstrom_of_a_cell_of_the_bare_face": "1 Br and 1 K", "area_angstrom2": 120.9, "film_principal_strains": [0.0083, -0.0494], "angle_as_laid_between_film_shortest_in_plane_bond_and_face_shortest_repeat_degrees": 17.4, "k_mesh": [3, 2, 1], "electron_barrier_with_HSE06_edges_eV": 2.85, "ceramic_HSE06_gap_on_its_mesh_eV": 5.69, "barrier_range_over_the_middle_atoms_eV": 0.45, "barrier_definition": "The bulk's HSE06 conduction edge, lined up on the electrostatic potential at the slab's middle atoms, less the slab's r²SCAN+rVV10 Fermi level. The range is the span of those atoms' line-ups. That span is between single sites of a thin, relaxed slab, and isn't the mean's error. In 173 test designs the innermost atoms alone moved the mean by at most about 0.25 eV.", "bulk_HSE06_and_r2SCAN_edges_seconds_on_16_CPUs": 6, "crystals": ["KBr is indexed in Fm-3m, with a = 6.537 Å, as DFT relaxed it. It started from the Crystallography Open Database's entry 9008650, which PET-MAD relaxed first."], "structure_relaxed_by_PET_MAD": {"cell_angstrom": [[-9.244, 0.0, 0.0], [-4.622, -13.073, 0.0], [0.0, 0.0, 27.286]], "elements": ["Br", "Br", "Br", "Br", "K", "K", "K", "K", "Br", "Br", "Br", "Br", "K", "K", "K", "K", "Br", "Br", "Br", "Br", "K", "K", "K", "K", "Br", "Br", "Br", "Br", "K", "K", "K", "K", "Au", "Au", "Au", "Au", "Au", "Au", "Au", "Au", "Au", "Au", "Au", "Au", "Au", "Au", "Au", "Au", "Au", "Au", "Au", "Au", "Au", "Au", "Au", "Au", "Au", "Au", "Au", "Au", "Au", "Au", "Au", "Au", "Au", "Au", "Au", "Au", "Au", "Au", "Au", "Au", "Au", "Au", "Au", "Au", "Au", "Au", "Au", "Au", "Au", "Au", "Au", "Au", "Au", "Au", "Au", "Au", "Au", "Au", "Au", "Au"], "positions_angstrom": [[-9.24, -3.27, 5.5], [-4.618, -3.27, 5.5], [-9.24, -9.807, 5.5], [-4.618, -9.807, 5.5], [-9.247, -6.542, 5.529], [-4.625, -6.542, 5.529], [-4.625, -0.005, 5.529], [-0.003, -0.005, 5.529], [-6.933, -6.537, 7.754], [-2.311, -6.537, 7.754], [-2.311, 0.0, 7.754], [-6.933, 0.0, 7.754], [-6.933, -3.268, 7.754], [-2.311, -3.268, 7.754], [-6.933, -9.805, 7.754], [-11.555, -9.805, 7.754], [-9.252, -3.282, 10.131], [-4.622, -3.261, 10.11], [-9.241, -9.791, 10.14], [-4.625, -9.804, 10.101], [-9.238, -6.54, 10.203], [-4.619, -6.534, 10.136], [-4.629, 0.01, 10.154], [-0.004, -0.008, 10.142], [-6.848, -6.534, 12.505], [-2.375, -6.531, 12.507], [-2.31, 0.008, 12.47], [-6.952, 0.002, 12.42], [-6.919, -3.243, 12.393], [-2.34, -3.269, 12.394], [-6.89, -9.779, 12.398], [-11.595, -9.843, 12.391], [-16.954, -10.557, 15.466], [-14.174, -9.706, 15.376], [-11.429, -8.832, 15.485], [-17.937, -7.978, 15.421], [-18.841, -14.064, 15.419], [-16.02, -13.185, 15.344], [-13.204, -12.287, 15.408], [-19.677, -11.414, 15.429], [-20.63, -17.528, 15.476], [-17.889, -16.648, 15.402], [-15.09, -15.81, 15.451], [-21.611, -14.939, 15.451], [-15.143, -7.107, 15.359], [-16.954, -19.266, 15.346], [-23.38, -18.398, 15.429], [-18.8, -9.695, 17.605], [-16.007, -8.816, 17.565], [-13.266, -7.937, 17.531], [-10.492, -7.068, 17.566], [-20.647, -13.177, 17.562], [-17.87, -12.326, 17.56], [-15.113, -11.45, 17.541], [-12.352, -10.571, 17.589], [-22.509, -16.673, 17.604], [-19.711, -15.793, 17.594], [-16.935, -14.913, 17.546], [-14.185, -14.035, 17.554], [-21.575, -19.297, 17.561], [-18.798, -18.429, 17.532], [-16.057, -17.552, 17.555], [-16.957, -10.567, 19.736], [-14.184, -9.695, 19.736], [-11.41, -8.824, 19.736], [-17.881, -7.952, 19.736], [-18.806, -14.053, 19.736], [-16.032, -13.181, 19.736], [-13.259, -12.31, 19.736], [-19.73, -11.438, 19.736], [-20.654, -17.539, 19.736], [-17.881, -16.667, 19.736], [-15.108, -15.796, 19.736], [-21.579, -14.924, 19.736], [-15.108, -7.08, 19.736], [-16.957, -19.282, 19.736], [-23.428, -18.41, 19.736], [-18.806, -9.695, 21.786], [-16.032, -8.824, 21.786], [-13.259, -7.952, 21.786], [-10.486, -7.08, 21.786], [-20.654, -13.181, 21.786], [-17.881, -12.31, 21.786], [-15.108, -11.438, 21.786], [-12.335, -10.567, 21.786], [-22.503, -16.667, 21.786], [-19.73, -15.796, 21.786], [-16.957, -14.924, 21.786], [-14.184, -14.053, 21.786], [-21.579, -19.282, 21.786], [-18.806, -18.41, 21.786], [-16.032, -17.539, 21.786]]}, "structure_relaxed_by_DFT": {"cell_angstrom": [[-9.244, 0.0, 0.0], [-4.622, -13.073, 0.0], [0.0, 0.0, 27.286]], "elements": ["Br", "Br", "Br", "Br", "K", "K", "K", "K", "Br", "Br", "Br", "Br", "K", "K", "K", "K", "Br", "Br", "Br", "Br", "K", "K", "K", "K", "Br", "Br", "Br", "Br", "K", "K", "K", "K", "Au", "Au", "Au", "Au", "Au", "Au", "Au", "Au", "Au", "Au", "Au", "Au", "Au", "Au", "Au", "Au", "Au", "Au", "Au", "Au", "Au", "Au", "Au", "Au", "Au", "Au", "Au", "Au", "Au", "Au", "Au", "Au", "Au", "Au", "Au", "Au", "Au", "Au", "Au", "Au", "Au", "Au", "Au", "Au", "Au", "Au", "Au", "Au", "Au", "Au", "Au", "Au", "Au", "Au", "Au", "Au", "Au", "Au", "Au", "Au"], "positions_angstrom": [[-9.24, -3.27, 5.5], [-4.618, -3.27, 5.5], [-9.24, -9.807, 5.5], [-4.618, -9.807, 5.5], [-9.247, -6.542, 5.529], [-4.625, -6.542, 5.529], [-4.625, -0.005, 5.529], [-0.003, -0.005, 5.529], [-6.933, -6.537, 7.754], [-2.311, -6.537, 7.754], [-2.311, 0.0, 7.754], [-6.933, 0.0, 7.754], [-6.933, -3.268, 7.754], [-2.311, -3.268, 7.754], [-6.933, -9.805, 7.754], [-11.555, -9.805, 7.754], [-9.246, -3.284, 10.169], [-4.612, -3.255, 10.133], [-9.24, -9.792, 10.18], [-4.628, -9.81, 10.125], [-9.233, -6.539, 10.227], [-4.616, -6.533, 10.136], [-4.629, 0.014, 10.187], [0.012, -0.011, 10.167], [-6.82, -6.533, 12.541], [-2.398, -6.539, 12.56], [-2.286, -0.0, 12.556], [-6.949, 0.002, 12.504], [-6.894, -3.24, 12.386], [-2.334, -3.287, 12.401], [-6.889, -9.766, 12.406], [-11.605, -9.849, 12.389], [-16.966, -10.548, 15.472], [-14.181, -9.702, 15.398], [-11.42, -8.854, 15.486], [-17.931, -7.974, 15.434], [-18.854, -14.081, 15.424], [-16.038, -13.188, 15.33], [-13.221, -12.288, 15.409], [-19.696, -11.43, 15.432], [-20.642, -17.515, 15.474], [-17.892, -16.657, 15.411], [-15.1, -15.821, 15.459], [-21.616, -14.939, 15.447], [-15.148, -7.097, 15.348], [-16.946, -19.279, 15.336], [-23.384, -18.396, 15.439], [-18.803, -9.702, 17.583], [-16.0, -8.813, 17.542], [-13.257, -7.933, 17.503], [-10.493, -7.07, 17.536], [-20.658, -13.182, 17.539], [-17.88, -12.334, 17.524], [-15.133, -11.455, 17.515], [-12.364, -10.573, 17.567], [-22.515, -16.668, 17.582], [-19.712, -15.798, 17.575], [-16.93, -14.914, 17.521], [-14.191, -14.032, 17.52], [-21.575, -19.294, 17.537], [-18.807, -18.436, 17.5], [-16.071, -17.557, 17.533], [-16.956, -10.568, 19.667], [-14.183, -9.696, 19.667], [-11.409, -8.824, 19.667], [-17.88, -7.953, 19.667], [-18.805, -14.054, 19.667], [-16.032, -13.182, 19.667], [-13.258, -12.311, 19.667], [-19.729, -11.439, 19.667], [-20.654, -17.54, 19.667], [-17.88, -16.668, 19.667], [-15.107, -15.797, 19.667], [-21.578, -14.925, 19.667], [-15.107, -7.081, 19.667], [-16.956, -19.283, 19.667], [-23.427, -18.412, 19.667], [-18.805, -9.696, 21.717], [-16.032, -8.824, 21.717], [-13.258, -7.953, 21.717], [-10.485, -7.081, 21.717], [-20.654, -13.182, 21.717], [-17.88, -12.311, 21.717], [-15.107, -11.439, 21.717], [-12.334, -10.568, 21.717], [-22.502, -16.668, 21.717], [-19.729, -15.797, 21.717], [-16.956, -14.925, 21.717], [-14.183, -14.054, 21.717], [-21.578, -19.283, 21.717], [-18.805, -18.412, 21.717], [-16.032, -17.54, 21.717]]}, "run_times": ["search of a film's placings with PET-MAD (92 atoms): 39 s on 16 vCPUs (Intel Xeon).", "r²SCAN+rVV10 relaxation of a slab, 5 runs (32 to 92 atoms): 33 to 328 s each on 16 vCPUs (AMD EPYC, Intel Xeon).", "r²SCAN+rVV10 levels of a slab (92 atoms): 82 s on 16 vCPUs (Intel Xeon)."]}